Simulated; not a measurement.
{"formula": "WPt", "space_group": "Pmma", "property": "relaxed structure and formation energy", "method": {"name": "r²SCAN", "program": "our DFT code", "known_error": "On alloys and other crystals with few anions or none in our tests, it missed measured formation enthalpies by 0.05 eV per atom and volumes by 1.5% on average. Its competing phases and elements may have used one too. Put on one zero, their energies agreed within 0.13 meV per atom in nine of ten, but about one magnetic run in fifty ended in another state."}, "notes": ["A learned potential took the relaxation's first steps, and DFT finished it. No distortion of lower symmetry was looked for, except any that an order of spins or orbitals brings, so the crystal may be unstable against one.", "The values with spin–orbit coupling rest on a further run, with no atom moved. All the others leave it out. In our tests on six compounds, our DFT code and VASP differed by 0.01 eV per atom on average in the coupling's effect on the formation energy.", "The hull is built from a list of measured and predicted phases of these elements, in the same method. Most of those were relaxed by a learned potential and then loosely by DFT, which in a few left the potential's cell as it was.", "In our tests the cohesive energies of 22 transition metals missed by 0.4 eV per atom on average, and a compound carries its elements' errors in proportion.", "The states at the Fermi level are averaged over about 0.1 eV.", "The formation energy is relative to bcc W and fcc Pt."], "values": {"formation_energy_eV_per_atom": -0.243, "energy_above_hull_meV_per_atom": 18, "cohesive_energy_eV_per_atom": 7.07, "band_gap_eV": 0.0, "states_at_fermi_level_per_eV_per_atom": 0.6, "unenhanced_sommerfeld_coefficient_mJ_per_K2_per_mol_of_atoms": 1.4, "density_g_per_cm3": 20.63, "volume_Å3_per_atom": 15.25, "magnetic_order": "none", "formation_energy_with_spin_orbit_eV_per_atom": -0.225, "band_gap_with_spin_orbit_eV": 0.0, "states_at_fermi_level_with_spin_orbit_per_eV_per_atom": 0.61, "dimensions_of_bonding": 3, "is_polar": false, "nearest_neighbours_Å": {"Pt–Pt": 2.74, "W–W": 2.74}, "neighbours": {"W": "4 W (2 at 2.74 and 2 at 2.76 Å) and 8 Pt (4 at 2.77 and 4 at 2.83 Å) [anticuboctahedron]", "Pt": "4 Pt (2 at 2.74 and 2 at 2.76 Å) and 8 W (4 at 2.77 and 4 at 2.83 Å) [anticuboctahedron]"}, "lowest_mixture_of_other_formulas": [{"formula": "WPt2", "space_group": "Immm", "share_of_atoms": 0.75, "formation_energy_eV_per_atom": -0.348, "structure_is_from": "the Materials Project"}, {"formula": "W", "share_of_atoms": 0.25}], "energy_above_that_mixture_meV_per_atom": 18}, "structure": {"cell": {"a": 4.485, "b": 2.74, "c": 4.963}, "sites": [["W", "2e", 0.25, 0, 0.1626], ["Pt", "2f", 0.25, 0.5, 0.6626]], "relaxed_in": "r²SCAN", "before_relaxation": {"source": "a calculated one from the Alexandria database", "space_group": "Pmma", "cell": {"a": 4.519, "b": 2.76, "c": 4.993}, "sites": [["W", "2e", 0.25, 0, 0.1642], ["Pt", "2f", 0.25, 0.5, 0.6644]]}}, "notes_on_the_results": {"notes": ["Learned potentials relaxed some other structures of this formula and put them higher, and DFT didn't calculate them. The nearest are in space groups P4/mmm and R-3m, and are estimated to lie about 75 and 210 meV per atom higher.", "The relaxed crystal is itself among the listed phases, one built by analogy with a form of MoPt.", "No lower state came from starting with parallel spins."]}, "run_times": {"relaxation_and_ground_state": ["The learned potential PET-MAD, first guess at the structure, which DFT may not use (4 atoms): 13 s on 4 vCPUs (AMD EPYC).", "Our DFT code, r²SCAN single point, 4 runs (4 atoms): from 6 s (144 k-points, spin-polarised) to 8 s (540 k-points, spin-polarised, light settings) on 4 vCPUs (AMD EPYC), summing to 28 s.", "Our DFT code, r²SCAN relaxation (4 atoms, 600 k-points, 5 steps): 11 s on 4 vCPUs (AMD EPYC).", "Our DFT code, r²SCAN relaxation (4 atoms, 3,520 k-points, 5 steps): 14 s on 16 vCPUs (AMD EPYC).", "Our DFT code, r²SCAN single point with band energies (4 atoms, 672 k-points, bands at 558 k-points): 12 s on 4 vCPUs (AMD EPYC).", "Our DFT code, r²SCAN single point with density of states (4 atoms, 2,592 k-points): 19 s on 4 vCPUs (AMD EPYC).", "Our DFT code, r²SCAN+SOC single point with density of states (4 atoms, 2,592 k-points): 21 s on 16 vCPUs (AMD EPYC).", "Together these used 15 vCPU-minutes."]}}